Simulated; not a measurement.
{"formula": "RhSb2", "space_group": "P2_1/c", "property": "point defect", "of": {"defect": "Se on Sb's site", "site": ["Sb", "4e", 0.1552, 0.1378, 0.8252]}, "method": {"name": "HSE06 supercell at one k-point, with the atoms held where r²SCAN left them after a search in PBEsol, and corrected for its size", "program": "VASP 6.6.1, with our DFT code for the band gap and the permittivities, and pydefect 0.10.1 for the correction", "known_error": "Twenty donors' levels were 0.13 eV from measured ones on average, but the eight deeper than 0.1 eV were 0.3 off and the worst 1.2; those tests had no host whose gap r²SCAN closes."}, "notes": ["This method can miss carriers that trap themselves on low-spin Co in its oxides, so it may miss one on Rh here, and a shallow level may in truth be deep.", "Only the nearest neighbours are listed, so longer bonds may be left out.", "A shallow level's depth isn't the hybrid's own, since the model takes its mass and permittivity from the study in r²SCAN."], "caution": "Some of these results are doubtful; see the notes after them.", "values": {"host_band_gap_eV": 0.12, "stable_charges": [1, 0], "transition_levels": [{"charges": "+1/0", "above_valence_band_eV": 0.12, "below_conduction_band_eV": 0.0, "kind": "shallow donor"}]}, "structure": {"cell": {"a": 6.661, "b": 6.606, "c": 6.738, "beta": 116.21}, "sites": [["Rh", "4e", 0.2288, -0.0001, 0.2133], ["Sb", "4e", 0.1552, 0.1378, 0.8252], ["Sb", "4e", 0.349, 0.6357, 0.1274]], "relaxed_in": "r²SCAN", "starting_structure": "a measured one from the Crystallography Open Database"}, "ground_state": {"method": "r²SCAN", "program": "our DFT code", "energy_above_hull_meV_per_atom": 0, "magnetic_order": "none"}, "notes_on_the_results": {"notes": ["Charges from +1 to −1 were calculated, in a supercell of 48 atoms whose images lie 9.7 Å apart. There, at one mean-value k-point, away from Γ, VASP relaxed eleven defect structures with PBEsol, and then, with r²SCAN, the best at each charge that the defect held. A relaxation stops, often at its first step in the second functional, once it is predicted to gain under 4 meV more in the first or 8 meV in the second, and that gain is counted. One that runs out of steps may have up to 50 meV left. The size correction (after Kumagai and Oba) uses a static permittivity of 32 to 35 by axis, from our DFT code's perturbation theory with r²SCAN. That functional gives this crystal a direct gap of only 0.18 eV, so the permittivity is a rough one, from a coarse k-mesh that avoids the points of high symmetry. Of two sites it is on the one that is lowest at a charge of +1, by 0.15 eV in PBEsol. Its other charges were started only there, and on another site its levels may differ.", "VASP then ran HSE06 on three of the defect's structures and on the perfect cell, with the atoms held. Those are the states that were stable in r²SCAN or might become so, and the hybrid hasn't tested any other charge. The valence-band top is the perfect cell's highest level, moved by r²SCAN's step from its k-point to the true top, and the gap of 0.1 eV is HSE06's by our DFT code. Spin–orbit coupling is left out, and may narrow that gap by up to a few tenths of an eV.", "As the Fermi level rises through the gap, the defect's charge goes from +1 to 0. (+1/0) is shallow: no deeper state of its electron was found, and a hydrogen-like model with a calculated band mass of 0.51 free-electron masses binds it by under 0.01 eV. No negative state was found to be stable in the gap (though the crossing (+1/−1) lies only 0.03 eV inside the conduction band).", "Counting from the valence-band top, the study from r²SCAN's energies, in the same gap, has (+1/0) shallow, under 0.01 eV from the conduction-band bottom by a hydrogen-like model.", "At a charge of +1, it has 3 Rh at 2.48 to 2.59 Å and 1 Sb at 2.85 Å, where Sb had 3 Rh at 2.61 Å and 1 Sb at 2.87 Å.", "The remaining notes are on the crystal's structure and ground state.", "In r²SCAN, a gap as narrow as this crystal's is often half the real one, or less."]}, "run_times": {"this_property": ["Our DFT code, r²SCAN single point, 2 runs (12 atoms): 11 s (32 k-points) and 26 s (144 k-points) on 4 vCPUs (AMD EPYC).", "Our DFT code, r²SCAN single point with band energies, 2 runs (12 atoms, 96 k-points): 9 s (bands at 56 k-points) and 18 s (bands at 155 k-points) on 16 vCPUs (AMD EPYC).", "Our DFT code, r²SCAN single point with band energies, 3 runs (12 atoms): from 13 s (72 k-points, bands at 4 k-points) to 20 s (96 k-points, bands at 20 k-points) on 4 vCPUs (AMD EPYC), summing to 51 s.", "Our DFT code, HSE06 single point with band energies, 3 runs (12 atoms, 64 k-points): from 4.1 min (bands at 5 k-points) to 5.5 min (bands at 7 k-points) on 16 vCPUs (AMD EPYC), summing to 14 min.", "Our DFT code, r²SCAN DFPT permittivity and Born charges with their ground state (12 atoms, 36 k-points): 4.1 min on 16 vCPUs (AMD EPYC).", "Our DFT code, r²SCAN DFPT Γ-point phonons with their ground state (12 atoms, 36 k-points): 15 min on 16 vCPUs (AMD EPYC).", "pydefect, finite-size charge corrections, 13 runs: 2 to 3 s each on 4 vCPUs, summing to 29 s.", "Its runs, timed or not, include those on the perfect crystal, and the semilocal search for the defect's structures."]}}